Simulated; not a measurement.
{"what": "The least recoil energy that knocks Cl off a surface, as in sputtering and in the ion step of plasma atomic layer etching", "surface": "bare Ru(0001), then modified (added Cl: 12 in the cell, or 15.9 per nm²)", "kick": "It's given to the Cl atom, along the outward normal.", "series": "Other records change the material, its ending, the modifier, its coverage, the kicked atoms or the angle.", "method": "Born–Oppenheimer molecular dynamics in plane-wave PAW DFT, with r²SCAN in VASP, a cutoff of 400 eV and no dipole correction. It has a shifted 2×2 mesh, Gaussian smearing of 0.2 eV, whose free energy it follows, and the PAW files Cl and Ru.", "search": "The kicked atoms are given one common velocity, and the rest start still, at 0 K. Velocity Verlet moves them on VASP's forces, with no thermostat and a time step that keeps each move under about 0.1 Å. As bonds stretch, the electrons are solved again from spin-polarised starts, and a lower state is taken. A trial near the threshold then goes back to about where that state became the lower. The energy that it still gains is added to the outward motion of the kicked atoms and their ligands. A trial ends once the leading atom has turned back, or has come clear, with whatever it carries, by 2.5 Å more than the covalent radii's sum and at least 4 Å, or by 0.8 Å less once it's over the whole slab and pulled by under 0.2 eV/Å. One that does neither in 1.6 ps or 700 steps, or that nears the slab's next image, counts as not leaving. One that is clear counts as leaving if it has energy to spare. That is its kinetic energy along the normal, less the binding that remains and the numerical drift of the total energy, of which a hot molecule, or one with atoms that weren't kicked, is charged only its rise's share. The binding comes from the slab and the fragment calculated apart, each neutral and as it stands. Kicks are tried until one that takes it off and one that doesn't lie within 6%. That assumes that a stronger kick never does less, which can fail where the atom runs into others or can take them with it. Where that seemed likely, a weaker kick was tried too.", "limits": "This is one site and one direction, and counts only the first flight. What leaves is taken to be neutral, and the electrons stay in their lowest state that was found. Their total spin is free to change, which a real flight may be too quick for, and would then cost more. There are no vibrations, which would spread the threshold, and no spin–orbit coupling, which would lower it for a heavy open-shell atom. It isn't the ion energy at which sputtering begins, since an ion passes on only part of its energy, and that has to be turned outwards.", "check_against_measurements": "Three thresholds in r²SCAN were checked against electron-beam damage. A threshold's largest part is the energy to free an atom, which was checked by 24 elements' cohesive energies, without zero-point or spin–orbit terms. In r²SCAN those are a mean of 0.36 eV (6%) off, and the differences between elements 0.51 eV (25%), of which 94% have the right sign. The three thresholds meet the marks that were set beforehand, but those differences miss theirs, of 20%, so a comparison between elemental solids is rough. Its bonds to other elements weren't checked.", "slab": "Ru₆₀Cl₁₂, over 76 Å². The slab was cut from the bulk crystal, with 5 atomic layers. The lowest 2 are held at the bulk's places. The modified layer is the lowest, in r²SCAN+rVV10 in our DFT code, of those that learned potentials proposed after 21,750 trial structures. A plasma leaves a layer that is less ordered, and often thicker. Its lattice is r²SCAN+rVV10's, from our DFT code. Its free atoms were relaxed in r²SCAN in VASP, to a largest force of 0.04 eV/Å.", "threshold_in_r²SCAN": {"eV": 3.41, "between_eV": [3.314, 3.496], "found": "as the middle of those two kicks, to within 2.7%", "the_Cl_leaves_just_above_it_as": "Cl", "ratio_to_the_frozen_removal_energy": 1.26}, "the_kicked_atoms": {"about": "In r²SCAN, before the kick. Bonds are judged by distance, up to 1.25 times the covalent radii's sum, but none is counted between a compound's cations, and only one for an H on a non-metal. Bader's charges scatter by about 0.1 e between like atoms.", "kicked_mass_Da": 35.5, "depth_of_the_Cl_under_the_highest_atom_Å": 0.0, "bonds_to_the_rest_Å": {"Cl–Ru": [2.24]}, "Bader_charges_e": {"the_kicked_Cl": -0.32, "mean_of_the_atoms_that_hold_it": {"Ru": 1.23}}, "the_slab's_moment_μB": 1.82}, "frozen_removal_energy": {"about": "The energy to take the kicked atoms far away with every atom frozen, theirs and the slab's, as single points on the r²SCAN structure. The slab and the free atoms are each neutral, and each the lowest that a few starting spins led to. The other methods start from r²SCAN's electronic states, and only rVV10 has long-range dispersion. Nothing relaxes, so it's more than a desorption energy.", "eV": {"r²SCAN": 2.71, "r²SCAN+rVV10": 2.85, "PBEsol": 3.21, "RPBE": 2.51}, "the_methods": "agree that it costs energy", "spread_eV": 0.69, "spread_%_of_r²SCAN's": 25.6, "moments_in_r²SCAN_μB": {"free Cl": 1, "the slab that is left": 2.72}, "note": "The slab that is left has 2.4 μB in PBEsol and 2.5 μB in RPBE."}, "trials_in_r²SCAN": [{"kick_eV": 3.314, "outcome": "the Cl turned back", "after_fs": 457, "steps_calculated": 115, "highest_rise_Å": 3.65, "gained_by_changes_of_spin_state_eV": 0.01, "drift_of_the_total_energy_%_of_the_kick": -3.6}, {"kick_eV": 3.496, "outcome": "Cl leaves", "after_fs": 215, "steps_calculated": 58, "highest_rise_Å": 3.97, "kinetic_energy_along_the_normal_eV": 0.19, "binding_that_remains_eV": 0.16, "spare_eV": 0.09, "drift_of_the_total_energy_%_of_the_kick": -1.6}, {"kick_eV": 4.097, "outcome": "Cl leaves", "after_fs": 100, "steps_calculated": 37, "highest_rise_Å": 3.11, "kinetic_energy_along_the_normal_eV": 1.03, "binding_that_remains_eV": 0.21, "spare_eV": 0.87, "drift_of_the_total_energy_%_of_the_kick": -1.4}], "the_slowest_flight_that_left": {"about": "In r²SCAN, after the kick of 3.496 eV. The rise, the kinetic energy and the pull are along the normal, for the centre of mass of the kicked atoms with any ligands that hung on them, less any that have broken away. Their moment is that within the PAW spheres, which hold only part of it.", "columns": ["fs", "rise_Å", "kinetic_energy_eV", "the_cell's_potential_energy_eV", "pull_back_eV_per_Å", "moment_μB"], "rows": [[13.69, 0.58, 2.84, 0.61, 1.85, 0.02], [25.8, 1.01, 2.0, 1.31, 1.9, 0.09], [43.33, 1.52, 1.17, 1.93, 1.33, 0.3], [68.72, 2.06, 0.63, 2.34, 0.67, 0.38], [98.86, 2.55, 0.39, 2.57, 0.31, 0.46], [134.59, 3.03, 0.29, 2.55, 0.11, 0.53], [174.78, 3.53, 0.25, 2.43, 0.14, 0.61]], "hardest_pull_eV_per_Å": 1.96, "at_a_rise_of_Å": 0.84, "as_Cl_comes_clear": {"angle_from_the_normal_deg": 52, "kinetic_energy_of_its_sideways_motion_eV": 0.31, "kinetic_energy_of_the_slab_eV": 0.32, "largest_move_of_an_atom_of_the_slab_Å": 1.07}}, "least_energy_of_a_particle_that_could_give_the_kick": {"about": "By the kinematics of one elastic head-on collision, from the r²SCAN threshold. They hold only for one direct hit from behind the atom, as by an electron that has crossed a thin foil, and aren't thresholds for a plasma's ions.", "an_ion_eV": {"He": 9.34, "Ne": 3.68, "Ar": 3.42, "Kr": 4.07, "Xe": 5.09}, "an_electron_keV": 52.3}, "tests_of_the_method": {"The frozen removal energy in r²SCAN on a shifted 4×4 mesh": {"eV": 2.71, "difference_eV": 0.0, "difference_%": -0.1}}, "structure": {"about": "In Å, with atoms counted from 0.", "cell": [[9.343, 0.0, 0.0], [-4.671, 8.091, 0.0], [0.0, 0.0, 27.4]], "symbols": ["Ru", "Ru", "Ru", "Ru", "Ru", "Ru", "Ru", "Ru", "Ru", "Ru", "Ru", "Ru", "Ru", "Ru", "Ru", "Ru", "Ru", "Ru", "Ru", "Ru", "Ru", "Ru", "Ru", "Ru", "Ru", "Ru", "Ru", "Ru", "Ru", "Ru", "Ru", "Ru", "Ru", "Ru", "Ru", "Ru", "Ru", "Ru", "Ru", "Ru", "Ru", "Ru", "Ru", "Ru", "Ru", "Ru", "Ru", "Ru", "Ru", "Ru", "Ru", "Ru", "Ru", "Ru", "Ru", "Ru", "Ru", "Ru", "Ru", "Ru", "Cl", "Cl", "Cl", "Cl", "Cl", "Cl", "Cl", "Cl", "Cl", "Cl", "Cl", "Cl"], "positions": [[-1.557, 5.394, 2.0], [3.114, 0.0, 2.0], [0.779, 1.348, 2.0], [0.779, 4.045, 2.0], [0.779, 6.742, 2.0], [3.114, 2.697, 2.0], [3.114, 5.394, 2.0], [7.786, 0.0, 2.0], [5.45, 1.348, 2.0], [5.45, 4.045, 2.0], [-3.893, 6.742, 2.0], [-1.557, 2.697, 2.0], [-0.779, 4.045, 4.126], [-0.779, 6.742, 4.126], [1.557, 0.0, 4.126], [1.557, 2.697, 4.126], [1.557, 5.394, 4.126], [3.893, 1.348, 4.126], [3.893, 4.045, 4.126], [3.893, 6.742, 4.126], [6.228, 0.0, 4.126], [6.228, 2.697, 4.126], [-3.114, 5.394, 4.126], [-0.779, 1.348, 4.126], [-1.547, 5.396, 6.256], [3.117, -0.009, 6.244], [0.766, 1.339, 6.246], [0.778, 4.053, 6.254], [0.771, 6.732, 6.291], [3.122, 2.694, 6.258], [3.106, 5.394, 6.242], [7.775, 0.005, 6.257], [5.454, 1.339, 6.265], [5.448, 4.031, 6.253], [-3.9, 6.751, 6.246], [-1.558, 2.691, 6.246], [-0.762, 4.074, 8.402], [-0.75, 6.754, 8.427], [1.557, 0.008, 8.389], [1.561, 2.677, 8.364], [1.554, 5.42, 8.421], [3.912, 1.34, 8.416], [3.896, 4.039, 8.395], [3.878, 6.758, 8.393], [6.224, -0.034, 8.42], [6.239, 2.705, 8.408], [-3.126, 5.404, 8.355], [-0.771, 1.353, 8.412], [-1.578, 5.393, 10.454], [3.093, 0.026, 10.485], [0.783, 1.356, 10.429], [0.792, 4.04, 10.447], [2.944, 9.009, 14.178], [3.111, 2.702, 10.46], [3.15, 5.403, 10.457], [7.815, 0.01, 10.479], [5.474, 1.367, 10.466], [5.463, 4.066, 10.423], [-3.878, 6.729, 10.403], [-1.545, 2.71, 10.484], [3.137, 10.981, 12.877], [4.677, 2.716, 12.32], [1.198, 9.873, 15.264], [1.549, 2.737, 12.321], [2.828, 7.099, 15.387], [1.583, 8.086, 12.316], [4.599, 9.756, 15.489], [4.613, 8.14, 12.608], [3.118, 5.371, 12.733], [-3.098, 5.485, 12.325], [3.141, 0.033, 12.783], [0.087, 5.556, 12.075]], "held_atoms": [0, 1, 2, 3, 4, 5, 6, 7, 8, 9, 10, 11, 12, 13, 14, 15, 16, 17, 18, 19, 20, 21, 22, 23], "kicked_atoms": [66], "direction_of_the_kick": [0, 0, 1], "moves_of_over_0.2_Å_by_the_end_of_the_trial_at_3.496_eV": {"Ru 52": [-0.06, -0.01, 0.24], "Cl 62": [0.46, 0.14, 0.65], "Cl 64": [0.6, 0.52, 0.72], "Cl 66": [-2.24, -0.83, 3.97], "Cl 67": [0.09, 0.02, 0.61]}}, "run_times": ["r²SCAN relaxation in VASP (72 atoms): 6,852 s on 32 vCPUs (AMD EPYC).", "single point in VASP (r²SCAN), 6 runs (71 to 72 atoms): 1,141 to 3,584 s each on 32 vCPUs (AMD EPYC).", "single points of a free atom or molecule in VASP, in several spin states (r²SCAN) (1 atoms): 31 s on 16 vCPUs (AMD EPYC).", "a leg of a r²SCAN trajectory in VASP, 15 runs (72 atoms): 2,607 to 12,989 s each on 32 vCPUs (AMD EPYC, Intel Xeon).", "single points in VASP (r²SCAN, r²SCAN+rVV10, PBEsol, RPBE), 2 runs (71 to 72 atoms): 2,182 to 2,331 s each on 32 vCPUs (AMD EPYC, Intel Xeon).", "single points of a free atom or molecule in VASP, in several spin states (r²SCAN, r²SCAN+rVV10, PBEsol, RPBE) (1 atoms): 41 s on 16 vCPUs (AMD EPYC).", "r²SCAN single point in VASP, with Bader's charges by critic2 (72 atoms): 3,146 s on 32 vCPUs (Intel Xeon)."]}